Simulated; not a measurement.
{"formula": "CsPrS2", "space_group": "R-3m", "property": "effective masses", "method": {"name": "r²SCAN+rVV10 without spin–orbit coupling or phonons, as the bare bands' conductivity masses, averaged over each edge's carriers at 300 K", "program": "Our DFT code and BoltzTraP2 26.3.1", "known_error": "We have no test with 4f electrons in the core, and in our tests against HSE06 with spin–orbit coupling, r²SCAN's mean masses were 8% off for the electrons of 12 semiconductors and 13% off for the holes of nine, which were mostly too light."}, "notes": ["A carrier's mass is the harmonic mean over directions.", "The distance to the next band is the least at one k-point, among the states within 0.1 eV of the edge.", "Real 4f levels, which are left out, can lie within the gap, and then take the place of a band edge.", "Spin–orbit coupling splits a degenerate valence top, and can make the holes' density-of-states mass lighter.", "Coordinates of k are in the reciprocal axes of the conventional cell.", "The remaining notes are on the crystal's structure and ground state.", "Pr is calculated as trivalent, with its 4f electrons held in the core, so their moment and levels are left out. Its PAW file is pslibrary's, regenerated with an added f projector that was set by agreement with VASP.", "The gap in r²SCAN+rVV10 is usually too narrow, but the 4f levels that are left out, above all Pr's and Tb's, can really lie inside a wide gap, and make the real one narrower still."], "values": {"electron_mass_mₑ": 0.51, "electron_masses_by_direction_mₑ": {"in the ab plane": 0.47, "along c": 0.62}, "electron_density_of_states_mass_mₑ": 1.2, "effective_density_of_conduction_states_at_300_K_per_cm3": 3.4e+19, "conduction_bottom_at": "zone-boundary point k = (0, 0.5, 1)", "distance_to_the_next_conduction_band_eV": 2.32, "hole_mass_mₑ": 1.1, "hole_masses_by_direction_mₑ": {"in the ab plane": 0.78, "along c": 3.7}, "hole_density_of_states_mass_mₑ": 2.0, "effective_density_of_valence_states_at_300_K_per_cm3": 7.3e+19, "valence_top_at": "Γ", "distance_to_the_next_valence_band_eV": 0.0}, "structure": {"cell": {"a": 4.242, "c": 24.194}, "sites": [["Cs", "3a", 0, 0, 0], ["Pr", "3b", 0, 0, 0.5], ["S", "6c", 0, 0, 0.23]], "relaxed_in": "r²SCAN+rVV10", "starting_structure": "a calculated one from the Materials Project"}, "ground_state": {"method": "r²SCAN+rVV10", "program": "our DFT code", "energy_above_hull_meV_per_atom": 0, "magnetic_order_without_4f_moments": "none"}, "notes_on_the_results": {"notes": ["Two bands meet at the valence top."]}, "run_times": {"this_property": ["Our DFT code, r²SCAN+rVV10 single point with band energies, 4 runs (4 atoms, 81 k-points): from 5 s (bands at 50 k-points) to 15 s (bands at 244 k-points) on 4 vCPUs (AMD EPYC), summing to 43 s.", "Our DFT code, r²SCAN+rVV10 single point with band energies, 2 runs (4 atoms, 81 k-points, bands at 320 k-points): 5 to 6 s each on 16 vCPUs (AMD EPYC).", "BoltzTraP2, band interpolation and Boltzmann transport (4 atoms, 4 bands, 741 irreducible k-points): 27 s on 4 vCPUs (AMD EPYC).", "Together these used 7.6 vCPU-minutes."]}}